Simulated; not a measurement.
{"formula": "Zr2Ir2SbAs", "space_group": "Pm", "property": "effective masses", "method": {"name": "r²SCAN without spin–orbit coupling or phonons, as the bare bands' conductivity masses, averaged over each edge's carriers at 300 K", "program": "The DFT code and BoltzTraP2 26.3.1", "known_error": "In our tests against HSE06 with spin–orbit coupling, r²SCAN's mean masses were 8% off for the electrons of 12 semiconductors and 13% off for the holes of nine, which were mostly too light."}, "notes": ["A carrier's mass is the harmonic mean over directions.", "The distance to the next band is the least at one k-point, among the states within 0.1 eV of the edge.", "A density-of-states mass gives the effective density of states at 300 K, and can lie under the conductivity mass where a band isn't parabolic.", "Spin–orbit coupling on its heavy atoms can change the masses markedly.", "The remaining notes are on the crystal's structure and ground state.", "With spin–orbit coupling a gap in r²SCAN is usually too narrow, so it needn't be nearer the real one than the gap without."], "caution": "The crystal's structure or ground state is in some doubt; see the notes after the results.", "structure": {"cell": {"a": 10.792, "b": 4.408, "c": 10.792, "beta": 109.49}, "sites": [["Zr", "1a", 0, 0, 0], ["Zr", "1a", 0.2422, 0, 0.7452], ["Zr", "1a", 0.4895, 0, 0.4944], ["Zr", "1a", 0.7377, 0, 0.2504], ["Zr", "1b", 0.1228, 0.5, 0.3727], ["Zr", "1b", 0.3662, 0.5, 0.1248], ["Zr", "1b", 0.6126, 0.5, 0.8677], ["Zr", "1b", 0.8681, 0.5, 0.6249], ["Ir", "1a", 0.2448, 0, 0.4961], ["Ir", "1a", 0.4899, 0, 0.2494], ["Ir", "1a", 0.7418, 0, 0.9972], ["Ir", "1a", 0.9963, 0, 0.7514], ["Ir", "1b", 0.122, 0.5, 0.1243], ["Ir", "1b", 0.363, 0.5, 0.8688], ["Ir", "1b", 0.6135, 0.5, 0.6179], ["Ir", "1b", 0.864, 0.5, 0.3739], ["Sb", "1a", 0.4904, 0, 0.9969], ["Sb", "1a", 0.7422, 0, 0.7473], ["Sb", "1a", 0.9925, 0, 0.4972], ["Sb", "1b", 0.867, 0.5, 0.1228], ["As", "1a", 0.2443, 0, 0.2484], ["As", "1b", 0.1196, 0.5, 0.8727], ["As", "1b", 0.3671, 0.5, 0.6207], ["As", "1b", 0.6158, 0.5, 0.3738]], "relaxed_in": "r²SCAN", "starting_structure": "a calculated one from the Open Quantum Materials Database"}, "values": {"electron_mass_mₑ": 0.25, "electron_masses_by_direction_mₑ": {"along b": 0.23, "at 7° from [10−1]": 0.25, "at 7° from [101]": 0.27}, "electron_density_of_states_mass_mₑ": 0.22, "effective_density_of_conduction_states_at_300_K_per_cm3": 2.6e+18, "conduction_bottom_at": "Γ", "distance_to_the_next_conduction_band_eV": 0.58, "hole_mass_mₑ": 0.57, "hole_masses_by_direction_mₑ": {"along b": 0.49, "at 16° from the normal to the ab plane": 0.58, "at 16° from a": 0.7}, "hole_density_of_states_mass_mₑ": 1.8, "effective_density_of_valence_states_at_300_K_per_cm3": 6e+19, "valence_top_at": "Γ", "distance_to_the_next_valence_band_eV": 0.0}, "ground_state": {"method": "r²SCAN", "program": "dft", "energy_above_hull_meV_per_atom": 16, "magnetic_order": "none"}, "notes_on_the_results": {"notes": ["The remaining notes are on the crystal's structure and ground state.", "The ground state's band edges weren't searched for again with spin–orbit coupling, so its gap with that may be too wide.", "Without spin–orbit coupling, a narrow gap in r²SCAN of a compound of Sb, Te, Hg or Tl can be too wide as well as too narrow."]}, "run_times": {"this_property": ["r²SCAN single point with band energies, 6 runs (24 atoms, 24 k-points): from 24 s (bands at 39 k-points) to 2.8 min (bands at 320 k-points) on 16 vCPUs (AMD EPYC), summing to 11 min.", "BoltzTraP2, band interpolation and Boltzmann transport (24 atoms, 9 bands, 800 irreducible k-points): 24 s on 4 vCPUs (AMD EPYC).", "Together these used 3.1 vCPU-hours."]}}